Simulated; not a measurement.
{"series": "9.83 guests per nm² at the asymmetric 35.4° boundary (1 -4 1)/(-11 -4 5) (Σ27) of Cu (fcc)", "what_changes": "the guest", "about": "These values are gathered from the members' own records, and the series may have further members that aren't given here. A pair of members is compared in the methods that have both. The methods disagree on it if two put it in opposite orders, each by more than any stated margin, and it's otherwise too close to tell if one is within that margin. Signs are counted likewise. A percentage is null where the mean size is within the margin. Agreement between methods doesn't show that they're right.", "quantities": [{"quantity": "the added specific resistance at 300 K, in fΩ m²", "methods_and_checks": ["Plane-wave DFT, of one flat boundary in a small repeat, which r²SCAN relaxed from learned potentials' proposals. Clean, it has about 0.17 fΩ m² in r²SCAN. A resistance is from the Landauer transmission, and leaves out the perfect crystals' ballistic one. We found no usable measurement of what a known amount of an impurity adds to a boundary's resistance. On elemental metals' clean boundaries this method missed its lab check, as in earlier studies, since real polycrystals resisted up to several times as much. These energies haven't been compared with measurements."], "members": [{"member": "C", "note": "The host has changed its form, which the added resistance includes. With the guests taken out again, r²SCAN relaxes it to 0.70 eV a repeat above the clean form, where it has 0.186 fΩ m² against the clean form's 0.167. Fewer than two of the independent searches ended on a form that r²SCAN puts within 0.03 J/m² of this one, so a lower one may well exist. ", "r²SCAN": 0.509, "PBEsol": 0.498, "LAK": 0.52}, {"member": "O", "note": "The host has changed its form, which the added resistance includes. With the guests taken out again, r²SCAN relaxes it to 0.17 eV a repeat above the clean form, where it has 0.165 fΩ m² against the clean form's 0.167. Fewer than two of the independent searches ended on a form that r²SCAN puts within 0.03 J/m² of this one, so a lower one may well exist. ", "r²SCAN": 1.85, "PBEsol": 1.65, "LAK": 1.96}], "agreement": {"margin": 0.003, "all methods": {"on_each_member's_sign": {"agree": 2, "disagree": 0}, "on_each_pair's_order": {"agree": 1, "disagree": 0}}, "PBEsol against r²SCAN": {"on_each_member's_sign": {"agree": 2, "disagree": 0}, "on_each_pair's_order": {"agree": 1, "disagree": 0}, "mean_difference": -0.106, "mean_absolute_difference_as_percent_of_the_mean_size": 8.9, "mean_absolute_difference_in_changes_between_members_as_percent_of_their_mean_size": 14.1}, "LAK against r²SCAN": {"on_each_member's_sign": {"agree": 2, "disagree": 0}, "on_each_pair's_order": {"agree": 1, "disagree": 0}, "mean_difference": 0.0605, "mean_absolute_difference_as_percent_of_the_mean_size": 5.1, "mean_absolute_difference_in_changes_between_members_as_percent_of_their_mean_size": 7.4}}}, {"quantity": "the segregation energy from the bulk, in eV for each guest, which favours the boundary if negative", "methods_and_checks": ["Plane-wave DFT, of one flat boundary in a small repeat, which r²SCAN relaxed from learned potentials' proposals. Clean, it has about 0.17 fΩ m² in r²SCAN. A resistance is from the Landauer transmission, and leaves out the perfect crystals' ballistic one. We found no usable measurement of what a known amount of an impurity adds to a boundary's resistance. On elemental metals' clean boundaries this method missed its lab check, as in earlier studies, since real polycrystals resisted up to several times as much. These energies haven't been compared with measurements."], "members": [{"member": "C", "note": "The host has changed its form, which the added resistance includes. With the guests taken out again, r²SCAN relaxes it to 0.70 eV a repeat above the clean form, where it has 0.186 fΩ m² against the clean form's 0.167. Fewer than two of the independent searches ended on a form that r²SCAN puts within 0.03 J/m² of this one, so a lower one may well exist. ", "r²SCAN": -1.48, "PBEsol": -1.44, "RPBE": -1.34}, {"member": "O", "note": "The host has changed its form, which the added resistance includes. With the guests taken out again, r²SCAN relaxes it to 0.17 eV a repeat above the clean form, where it has 0.165 fΩ m² against the clean form's 0.167. Fewer than two of the independent searches ended on a form that r²SCAN puts within 0.03 J/m² of this one, so a lower one may well exist. ", "r²SCAN": -1.34, "PBEsol": -1.32, "RPBE": -1.14}], "agreement": {"margin": 0.1, "all methods": {"on_each_member's_sign": {"agree": 2, "disagree": 0}, "on_each_pair's_order": {"agree": 1, "disagree": 0}}, "PBEsol against r²SCAN": {"on_each_member's_sign": {"agree": 2, "disagree": 0}, "on_each_pair's_order": {"agree": 1, "disagree": 0}, "mean_difference": 0.03, "mean_absolute_difference_as_percent_of_the_mean_size": 2.1, "mean_absolute_difference_in_changes_between_members_as_percent_of_their_mean_size": 14.3}, "RPBE against r²SCAN": {"on_each_member's_sign": {"agree": 2, "disagree": 0}, "on_each_pair's_order": {"agree": 1, "disagree": 0}, "mean_difference": 0.17, "mean_absolute_difference_as_percent_of_the_mean_size": 12.1, "mean_absolute_difference_in_changes_between_members_as_percent_of_their_mean_size": 42.9}}}]}